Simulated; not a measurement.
{"formula": "Ba3SmRu2O9", "space_group": "P6_3/mmc", "property": "phonon spectrum", "method": {"name": "harmonic phonons by finite displacements in r²SCAN", "program": "Our DFT code for the forces and phonopy 4.13 for the interpolation, with our own scripts for the force constants and sums", "known_error": "In our tests of r²SCAN, 11 of 136 crystals with a measured structure had an imaginary mode, and in 7 crystals whose lowest mode was at 20i to 73i cm⁻¹, VASP's lay within 9 cm⁻¹ of it."}, "notes": ["The force constants are from frozen waves at 6 distinct wavevectors, on a superlattice that is at least 11 Å across.", "Its magnetic state has less symmetry than its space group, as has any distortion that comes with it, which can split modes, and where it makes two kinds of one named point, the softer is listed.", "The LO–TO splitting is from Born charges and ε∞ found by perturbation theory in our DFT code with PBEsol+U, on the crystal as relaxed in PBEsol+U, with a U of 3.5 eV on Ru, so the longitudinal modes and the highest frequency are less sure than the rest.", "The zone's boundary is listed only where a wave doubles the cell.", "The dispersion's lines are in the reciprocal axes of the conventional cell, and run from Γ up to the wave that doubles the primitive cell. A point with * is interpolated, which is least sure for the lowest branches, and can make a real mode imaginary. At ζ = 0 the longitudinal modes have their shift for that direction. The moments make some equivalent directions unlike. Each line is only one of those, and its indices don't say which.", "A negative frequency is an imaginary one.", "Our tests of these vibrations against measurement had no crystal with a partly filled 4f shell in the core.", "The remaining notes are on the crystal's structure and ground state.", "Sm is calculated as trivalent, with its 4f electrons held in the core, so their moment and levels are left out. Its PAW file is pslibrary's, regenerated with an added f projector that was set by agreement with VASP.", "Sm's empty 4f level may really lie below the conduction band, and narrow the gap.", "r²SCAN can choose the wrong magnetic order, or give one to a crystal that really has none."], "caution": "Some of these results are doubtful; see the notes after them.", "values": {"has_imaginary_modes": null, "highest_frequency_cm-1": 797, "optical_frequencies_at_gamma_cm-1": [-17, 52, 52, 56, 58, 58, 59, 60, 67, 79, 86, 88, 89, 89, 93, 93, 94, 94, 98, 99, 103, 104, 104, 105, 116, 117, 130, 149, 152, 163, 163, 167, 171, 173, 175, 176, 188, 189, 189, 238, 244, 248, 250, 254, 254, 274, 277, 282, 283, 285, 298, 308, 311, 314, 317, 322, 346, 346, 347, 347, 353, 387, 398, 398, 399, 399, 400, 461, 501, 507, 507, 510, 510, 583, 583, 584, 585, 601, 604, 610, 614, 626, 630, 642, 737, 790, 797], "frequencies_at_zone_boundary_cm-1": {"A": [29, 29, 30, 30, 50, 50, 52, 52, 61, 61, 62, 62, 82, 82, 89, 89, 92, 92, 92, 92, 96, 96, 96, 96, 109, 109, 110, 110, 116, 116, 153, 153, 168, 168, 168, 168, 183, 183, 184, 184, 198, 198, 241, 241, 250, 250, 251, 251, 279, 279, 281, 281, 291, 291, 311, 311, 314, 314, 346, 346, 347, 347, 351, 351, 393, 393, 398, 398, 400, 400, 499, 499, 507, 507, 510, 510, 583, 583, 590, 590, 592, 592, 621, 621, 624, 624, 732, 732, 794, 794], "M": [40, 57, 58, 62, 67, 70, 77, 79, 82, 82, 83, 84, 84, 87, 88, 91, 94, 96, 103, 103, 106, 107, 120, 123, 126, 126, 128, 142, 156, 158, 160, 170, 174, 175, 176, 177, 180, 184, 195, 200, 207, 217, 244, 245, 251, 251, 255, 260, 264, 271, 277, 280, 297, 298, 303, 307, 315, 318, 335, 335, 344, 347, 370, 379, 384, 388, 399, 400, 409, 422, 442, 452, 510, 511, 531, 534, 573, 574, 580, 594, 600, 610, 620, 628, 636, 657, 727, 727, 761, 779], "L": [51, 51, 61, 61, 68, 68, 78, 78, 80, 80, 82, 82, 86, 86, 89, 89, 95, 95, 105, 105, 107, 107, 119, 119, 134, 134, 140, 140, 152, 152, 160, 160, 169, 169, 175, 175, 182, 182, 206, 206, 212, 212, 241, 241, 243, 243, 265, 265, 272, 272, 276, 276, 301, 301, 303, 303, 316, 316, 333, 333, 349, 349, 374, 374, 385, 385, 399, 399, 417, 417, 449, 449, 508, 508, 533, 533, 575, 575, 589, 589, 604, 604, 624, 624, 646, 646, 725, 725, 771, 771]}, "dispersion_cm-1": {"(ζ, 0, 0)": {"ζ = 0": [-17, 0, 0, 0, 52, 52, 56, 58, 58, 59, 60, 67, 79, 86, 88, 89, 90, 93, 93, 94, 94, 98, 99, 104, 105, 105, 116, 117, 126, 130, 149, 152, 163, 163, 167, 171, 175, 176, 179, 189, 189, 227, 238, 244, 248, 250, 254, 254, 275, 282, 283, 285, 289, 299, 308, 311, 314, 317, 322, 346, 346, 347, 353, 353, 387, 398, 398, 399, 399, 400, 461, 501, 507, 507, 510, 533, 583, 583, 584, 585, 603, 610, 614, 626, 630, 642, 706, 737, 790, 797], "ζ = 1/4*": [43, 45, 47, 64, 64, 65, 67, 69, 76, 78, 81, 81, 84, 88, 89, 91, 92, 94, 95, 98, 103, 104, 104, 106, 109, 113, 122, 131, 139, 140, 150, 151, 164, 173, 174, 181, 185, 187, 188, 189, 196, 210, 242, 251, 253, 256, 258, 260, 264, 270, 272, 281, 293, 301, 304, 305, 312, 319, 340, 341, 341, 350, 361, 366, 384, 395, 398, 399, 405, 406, 452, 482, 507, 509, 522, 533, 579, 580, 582, 594, 603, 611, 613, 619, 631, 652, 711, 733, 777, 790], "ζ = 1/2": [40, 57, 59, 63, 66, 69, 77, 79, 83, 83, 83, 84, 85, 87, 89, 91, 95, 96, 103, 103, 107, 107, 120, 123, 126, 126, 128, 142, 156, 158, 159, 170, 174, 176, 176, 177, 181, 182, 197, 200, 206, 216, 243, 244, 252, 253, 254, 260, 263, 272, 277, 280, 294, 300, 304, 306, 315, 322, 333, 334, 344, 349, 370, 381, 384, 388, 398, 400, 410, 422, 444, 453, 508, 509, 531, 534, 575, 576, 582, 592, 601, 611, 618, 631, 637, 654, 726, 726, 761, 778]}, "(ζ, ζ, 0)": {"ζ = 0": [-17, 0, 0, 0, 52, 52, 56, 58, 58, 59, 60, 67, 79, 86, 88, 89, 90, 93, 93, 94, 94, 98, 99, 104, 105, 105, 116, 117, 126, 130, 149, 152, 163, 163, 167, 172, 175, 176, 178, 189, 189, 227, 238, 244, 248, 250, 254, 254, 276, 282, 283, 285, 288, 299, 308, 311, 314, 317, 322, 346, 347, 347, 352, 353, 387, 398, 398, 399, 399, 400, 461, 501, 507, 509, 510, 531, 583, 583, 584, 585, 602, 610, 614, 626, 630, 642, 707, 737, 790, 797], "ζ = 1/3*": [51, 52, 58, 58, 64, 64, 77, 82, 82, 83, 84, 87, 93, 94, 94, 98, 102, 102, 107, 107, 110, 112, 127, 128, 133, 134, 142, 144, 146, 156, 159, 160, 161, 164, 168, 170, 190, 191, 196, 216, 217, 217, 238, 243, 243, 249, 250, 262, 268, 281, 282, 286, 294, 301, 302, 303, 315, 317, 336, 337, 345, 348, 377, 377, 378, 380, 398, 403, 420, 425, 438, 439, 512, 514, 530, 531, 575, 577, 591, 593, 596, 612, 613, 621, 651, 653, 730, 730, 755, 771], "ζ = 1/2": [40, 57, 59, 63, 66, 69, 77, 79, 83, 83, 83, 84, 85, 87, 89, 91, 95, 96, 103, 103, 107, 107, 120, 123, 126, 126, 128, 142, 156, 158, 159, 170, 174, 176, 176, 177, 181, 182, 197, 200, 206, 216, 243, 244, 252, 253, 254, 260, 263, 272, 277, 280, 294, 300, 304, 306, 315, 322, 333, 334, 344, 349, 370, 381, 384, 388, 398, 400, 410, 422, 444, 453, 508, 509, 531, 534, 575, 576, 582, 592, 601, 611, 618, 631, 637, 654, 726, 726, 761, 778]}, "(0, 0, ζ)": {"ζ = 0": [-17, 0, 0, 0, 52, 52, 56, 58, 58, 59, 60, 78, 79, 86, 88, 89, 89, 93, 93, 94, 94, 98, 99, 103, 104, 105, 111, 116, 117, 130, 149, 152, 163, 163, 167, 171, 173, 175, 176, 188, 189, 222, 238, 244, 248, 250, 254, 254, 274, 277, 282, 283, 285, 298, 308, 311, 314, 317, 346, 346, 346, 347, 347, 353, 387, 398, 398, 399, 399, 400, 477, 501, 507, 507, 510, 510, 583, 583, 584, 585, 601, 604, 610, 614, 626, 630, 737, 758, 790, 797], "ζ = 1/4*": [13, 14, 22, 29, 44, 44, 55, 60, 60, 60, 61, 76, 78, 82, 85, 91, 91, 92, 93, 93, 93, 98, 98, 102, 105, 106, 112, 114, 115, 127, 139, 163, 164, 165, 170, 171, 175, 178, 179, 187, 188, 215, 239, 243, 248, 250, 252, 253, 276, 278, 282, 284, 285, 297, 309, 312, 314, 316, 346, 346, 347, 347, 348, 352, 389, 397, 398, 399, 399, 400, 486, 502, 507, 507, 510, 510, 583, 584, 585, 587, 596, 599, 615, 618, 625, 628, 733, 747, 792, 796], "ζ = 1/2": [29, 29, 30, 30, 50, 50, 52, 52, 61, 61, 62, 62, 82, 82, 89, 89, 92, 92, 92, 92, 96, 96, 96, 96, 109, 109, 110, 110, 116, 116, 153, 153, 168, 168, 168, 168, 183, 183, 184, 184, 198, 198, 241, 241, 250, 250, 251, 251, 279, 279, 281, 281, 291, 291, 311, 311, 314, 314, 346, 346, 347, 347, 351, 351, 393, 393, 398, 398, 400, 400, 499, 499, 507, 507, 510, 510, 583, 583, 590, 590, 592, 592, 621, 621, 624, 624, 732, 732, 794, 794]}}, "density_of_states": {"bin_width_cm-1": 40, "percent_of_modes": [0, 10, 18, 7, 9, 3, 10, 7, 5, 6, 3, 2, 3, 2, 5, 5, 1, 0, 2, 2], "percent_imaginary": "<0.1"}, "mean_frequency_cm-1": null, "zero_point_energy_meV_per_atom": null, "vibrational_entropy_J_per_K_mol_atoms": null, "isochoric_heat_capacity_J_per_K_mol_atoms": null}, "structure": {"cell": {"a": 5.942, "c": 14.7}, "sites": [["Ba", "2b", 0, 0, 0.25], ["Ba", "4f", "1/3", "2/3", 0.1032], ["Sm", "2a", 0, 0, 0], ["Ru", "4f", "1/3", "2/3", 0.6632], ["O", "6h", 0.5108, 0.0216, 0.25], ["O", "12k", 0.1771, 0.3542, 0.5917]], "relaxed_in": "r²SCAN", "starting_structure": "a measured one from the Crystallography Open Database"}, "ground_state": {"method": "r²SCAN", "program": "our DFT code", "energy_above_hull_meV_per_atom": 0, "magnetic_order_without_4f_moments": "antiferromagnetic"}, "notes_on_the_results": {"notes": ["It isn't settled whether any mode is imaginary. The lowest calculated mode is 17i cm⁻¹ at Γ. That mode's stiffness is within the calculation's noise of zero. It has 100% of its kinetic energy on O, and moves the atoms mostly perpendicular to c. O moves furthest.", "The optical frequencies at Γ are without the shift of the longitudinal modes, which takes none above the highest.", "The sums over the modes don't count as values, since they need every mode to be real, which is in doubt. With every imaginary mode taken as a real one of the same size, the sums over the zone give a mean frequency of 288 cm⁻¹, a zero-point energy of 53.6 meV per atom, and at 298 K an entropy of 25.9 and a heat capacity of 20.5 J/(K·mol of atoms). The lowest gap in the spectrum runs from 227 to 234 cm⁻¹.", "The forces are those of its calculated antiferromagnetic order at 0 K.", "The remaining notes are on the crystal's structure and ground state.", "Without a U, the gap in r²SCAN of a compound with moments on an open d shell can be several times too narrow.", "The ground state leaves out spin–orbit coupling, which is strong on Ru, and can change or remove the moments, and with them the order and any gap."]}, "run_times": {"this_property": ["Our DFT code, r²SCAN single point, 123 runs (spin-polarised): from 1.7 min (60 atoms, 64 k-points) to 11 min (120 atoms, 32 k-points) on 16 vCPUs, summing to 13 h.", "Our DFT code, PBEsol+U single point, 3 runs (60 atoms, spin-polarised): from 43 s (12 k-points) to 88 s (64 k-points) on 16 vCPUs (AMD EPYC), summing to 3.2 min.", "Our DFT code, PBEsol+U relaxation (60 atoms, 30 k-points, spin-polarised, 7 steps): 5.0 min on 16 vCPUs (AMD EPYC).", "Our DFT code, PBEsol+U single point with band energies, 2 runs (60 atoms, 48 k-points, spin-polarised): 2.4 min (bands at 31 k-points) and 3.7 min (bands at 67 k-points) on 16 vCPUs (AMD EPYC).", "Our DFT code, PBEsol+U DFPT permittivity and Born charges with their ground state (60 atoms, 36 k-points, 192-point k-mesh for the field's response in a reduced basis, spin-polarised): 41 min on 32 vCPUs (Intel Xeon).", "phonopy, phonon spectrum and thermal properties from given force constants (30 atoms): 6 s on 4 vCPUs (AMD EPYC).", "phonopy, phonon density of states from given force constants (30 atoms): 2 s on 4 vCPUs (AMD EPYC).", "phonopy, phonon dispersion from given force constants (30 atoms): 2 s on 4 vCPUs (AMD EPYC).", "Together these used 234 vCPU-hours."]}}